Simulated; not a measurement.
{"formula": "YU2O6", "space_group": "Imm2", "property": "refractive index and optical absorption", "method": {"name": "r²SCAN+U by independent particles, moved to HSE06's gap, without excitons, local fields, phonons or spin–orbit coupling", "program": "dft", "known_error": "We have no test on magnets, and in our tests on 54 other crystals with direct gaps over 1.2 eV, it missed the refractive index measured below the gap by 3% on average."}, "notes": ["Spin–orbit coupling, which is left out, splits a partly filled f shell, and may change the gap and this spectrum markedly.", "The onsets share the error of HSE06's gap. We have no test on such magnets, and in our tests on four magnetic dioxides of actinides HSE06 missed the measured gap by 0.3 eV on average.", "The remaining notes are on the crystal's structure and ground state.", "The ground state's moments on uranium are the spins alone, without the orbital moments that spin–orbit coupling brings. The real moments on uranium, and their order, may be quite different, or they may vanish.", "In our tests on UO₂, CeO₂ and CeF₃, the gap in r²SCAN+U was about 1 to 3 eV too narrow (against the measured gaps in Chen and Kaltsoyannis, J. Phys. Chem. C 126, 11426, 2022; Lukens et al., Chemical Science, 2023; and Itoh et al., Journal of Luminescence, 2009).", "With spin–orbit coupling a gap in r²SCAN+U is usually too narrow, so it needn't be nearer the real one than the gap without.", "r²SCAN+U can choose the wrong magnetic order, or give one to a crystal that really has none.", "With a U, an order of the f orbitals can distort a crystal far more than it really does."], "caution": "Some of these results are doubtful; see the notes after them.", "structure": {"cell": {"a": 3.945, "b": 5.382, "c": 11.105}, "sites": [["Y", "2a", 0, 0, 0], ["U", "2a", 0, 0, 0.3311], ["U", "2a", 0, 0, 0.6651], ["O", "4d", 0, 0.244, 0.5033], ["O", "4d", 0, 0.245, 0.8251], ["O", "4d", 0, 0.2593, 0.1673]], "relaxed_in": "r²SCAN+U (U = 1 eV on uranium)", "starting_structure": "a calculated one from the Materials Project"}, "values": {"refractive_index_at_long_wavelengths": 2.31, "electronic_permittivity": 5.34, "refractive_index_at_589_nm": 2.05, "refractive_index_at_589_nm_by_polarisation": {"along a": 1.95, "along b": 1.94, "along c": 2.25}, "birefringence_at_long_wavelengths": 0.164, "birefringence_at_589_nm": 0.527, "abbe_number": null, "onset_of_direct_absorption_at_1_per_μm_eV": 1.87, "onset_above_band_gap_eV": 0.14, "onset_of_direct_absorption_at_10_per_μm_eV": 1.87, "direct_absorption_at_589_nm_per_μm": 9.8, "efficiency_of_an_ideal_solar_cell_0.5_μm_thick_by_direct_absorption_percent": 22.5}, "ground_state": {"method": "r²SCAN+U", "program": "dft", "energy_above_hull_meV_per_atom": 15, "magnetic_order": "antiferromagnetic"}, "notes_on_the_results": {"notes": ["Every transition is moved up by 1.05 eV, which makes the least direct gap 1.87 eV, as in HSE06. The band gap in HSE06 is 1.73 eV, and without phonons nothing is absorbed between the two.", "The transition across r²SCAN+U's least direct gap is weak: its Kane energy 2|p|²/m is 0.02 eV, as a mean over polarisations (0.02 along a, 0.00 along b and 0.04 along c). No transition at that point up to 3.0 eV higher has a mean Kane energy of 1 eV. But absorption is strong just above that gap, so the transition across the least direct gap doesn't describe the edge.", "The polarisations' onsets lie close together: their spread, from where one reaches 1 per μm to where all do, is 0.03 eV.", "Up to 9 eV, the mean ε₂, smoothed by 0.1 eV, has peaks of 3.1 at 1.9 eV, 1.2 at 2.6 eV, 4.2 at 5.2 eV and 3.8 at 6.6 eV.", "Light of 589 nm lies above the direct gap, so the index there is the real part of a complex one, which we haven't tested and which can change fast with the wavelength. The mean index doesn't rise from 656 nm to 486, where it is 3.27 and 2.35, so it has no Abbe number.", "Sunlight (AM1.5G) offers 21.5 mA/cm² above the band gap of 1.73 eV, of which a film 500 nm thick on a mirror, with no reflection at its front, absorbs 17.1 by direct transitions. With only the radiative loss of a perfect absorber with that gap, a film's efficiency would be 22.5%. That is as uncertain as the absorption near the edge.", "The shift exceeds the gap that it corrects, so the strength of the absorption near the edge is uncertain. Where that absorption is strong, the index is uncertain too, even at long wavelengths. In a magnet one shift for all transitions is crude, and those within an ion's own shell, which colour many such crystals, are missing. With uranium, spin–orbit coupling could lower the edge by anything from almost nothing to about 1.2 eV, and no value from this spectrum is corrected for that. If p, d or f levels of uranium form a band edge, spin–orbit coupling mixes them, which can brighten a weak or forbidden transition, though not one that parity forbids. r²SCAN+U misplaces the f levels of uranium, so the transitions from or to them are unreliable.", "The order of its spins splits polarisations that the given structure makes alike, so the spread of the onsets is unsure, and the birefringence may owe something to that order.", "The remaining notes are on the crystal's structure and ground state.", "The crystal's relaxation began in space group Immm with 9 atoms in the primitive cell, and didn't keep that symmetry.", "Against the structure on which the magnetic orders were first compared, the lowest one's relaxation strains the crystal by up to 3.3% and shifts atoms by up to 0.07 Å."]}, "run_times": {"this_property": ["HSE06 single point with band energies, 2 runs (18 atoms, 30 k-points, bands at 8 k-points, spin-polarised): 22 to 35 min each on 16 vCPUs (Intel Xeon).", "PBEsol+U single point, 2 runs (18 atoms, 15 k-points, spin-polarised): 13 to 70 s each on 4 vCPUs (Intel Xeon).", "PBEsol+U search for the lowest filling of the orbitals (18 atoms, 15 k-points, spin-polarised, light settings): 89 s on 4 vCPUs (Intel Xeon).", "r²SCAN+U single point with independent-particle optics, 2 runs (18 atoms, 480 k-points, spin-polarised): 5.7 min (1 k-point for the optics, 82 empty bands) and 65 min (110 empty bands, k·p interpolation between the k-points) on 16 vCPUs (Intel Xeon).", "Together these used 34 vCPU-hours."]}}